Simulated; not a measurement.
{"formula": "Zr2Si", "space_group": "I4/mcm", "property": "dilute substitutional solute", "of": {"solute": "Sb"}, "method": {"name": "r²SCAN supercell, relaxed in a fixed cell and corrected for its strain", "program": "dft", "known_error": "In pure non-magnetic metals, plain r²SCAN missed 22 measured heats of solution by 0.13 eV on average and up to 0.5, 32 changes of volume by 0.6 Å³ and up to 3.8, with transition metals' the worst, and 18 bindings with a vacancy by 0.07 eV and up to 0.2, and all three heats at saturation were 0.3 to 0.7 eV too high; no compound was checked."}, "notes": ["One atom of Sb took the place of one of Si or Zr in a supercell of 48 atoms that repeats every 10.6 Å, and the atoms were relaxed in the fixed cell. Each of two unlike sites was calculated."], "structure": {"cell": {"a": 6.628, "c": 5.298}, "sites": [["Zr", "8h", 0.1575, 0.6575, 0], ["Si", "4a", 0, 0, 0.25]], "relaxed_in": "r²SCAN", "starting_structure": "a measured one from the Crystallography Open Database"}, "values": {"replaces": "Si", "heat_of_solution_from_its_element_eV": -1.96, "chemical_potential_of_the_replaced_atom_for_that_heat_from_its_element_eV": -2.48, "heat_of_solution_at_saturation_eV": 0.46, "change_of_volume_Å3_per_solute_atom": 9.8, "strongest_binding_with_a_neighbouring_vacancy_that_is_not_rare_at_that_chemical_potential_eV": 0.31, "that_vacancy_is_of": "Si"}, "ground_state": {"method": "r²SCAN", "program": "dft", "energy_above_hull_meV_per_atom": 0, "magnetic_order": "none"}, "notes_on_the_results": {"notes": ["Its heat of solution on Si is −1.96 eV, counted from rhombohedral Sb (space group R-3m), so dissolving it gives off heat. That is for the growth of the host that favours the solute most, with a chemical potential, counted from the element at 0 K, of −2.48 eV for Si, in equilibrium with elemental Zr. The heat would be 1.23 eV on Zr, in the growth that favours each. So those differences needn't be site preferences. The Sb prefers the site of Si to that of Zr by 3.51 eV where the host is grown poorest in Si, and the site of Si to that of Zr by 2.55 eV where it is poorest in Zr. At saturation the heat on Si is 0.46 eV, with chemical potentials, counted from the elements at 0 K, of −1.98 eV for Sb and −2.03 eV for Si, in equilibrium with solid Zr₆SiSb₂ from OQMD. That heat depends on how stable solid Zr₆SiSb₂ really is, for which only a predicted structure was used. The higher the heat at saturation, the less dissolves.", "With the Sb on Si, relaxing moves the nearest atoms: 2 Si by 0.11 Å outwards; 8 Zr by 0.07 Å outwards. The Sb stays on the site, and as nearest neighbours has 2 Si at 2.75 Å and 8 Zr at 2.90 Å. By the cell's stress and the host's bulk modulus, each atom of Sb would swell the crystal by 9.8 Å³, or 51% of a mean atom's volume. For the fixed cell's strain, 0.03 eV has been taken off its energy there. This state has no moments, and no run started with one on the solute.", "On Zr the Sb would change the volume by +0.0 Å³, and has 7 Zr at 2.89 to 3.29 Å and 4 Si at 2.99 Å.", "Its binding energy with a vacancy of Si at 2.65 Å is 0.31 eV, so they attract. There the Sb, which is on Si, moves 0.11 Å towards the empty site. With other neighbours it is 0.45 eV for Zr at 2.83 Å. Each is counted from the solute and the vacancy in cells of their own, with every cell corrected for its strain. A lone vacancy takes 1.15 eV on Si and 4.51 eV on Zr, in the growth for which the heat of solution is given. A kind that takes over 0.3 eV more than the cheapest is rare, and its binding doesn't count.", "No site between the atoms was calculated. Each cell was relaxed again after the Sb, or a lone vacancy's neighbour, had been pushed 0.3 Å off its place, so that no symmetry could hold it. That gained no more than 0.02 eV. A lower form may still have been missed. Zero-point motion and the entropy of vibrations are left out."]}, "run_times": {"this_property": ["Choice of a supercell: 3 s on 16 vCPUs (AMD EPYC).", "r²SCAN single point, 3 runs (6 atoms, 1,536 k-points): 14 to 15 s each on 4 vCPUs (AMD EPYC), summing to 43 s.", "r²SCAN single point, 12 runs: from 36 s (47 atoms, 3×3×3 k-mesh, spin-polarised) to 14 min (47 atoms, 192 k-points, spin-polarised) on 16 vCPUs (AMD EPYC), summing to 31 min.", "r²SCAN relaxation in a fixed cell, 20 runs (3×3×3 k-mesh): from 23 s (48 atoms, 4 steps) to 3.5 min (47 atoms, spin-polarised, 5 steps) on 16 vCPUs (AMD EPYC), summing to 21 min.", "Together these used 14 vCPU-hours.", "Its runs, timed or not, include those on the perfect crystal, but not any shared ones behind its elements' energies and its competing phases."]}}